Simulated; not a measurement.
{"formula": "Ce3Al", "space_group": "P6_3/mmc", "property": "sound speeds, the Debye temperature, and rough estimates of the thermal conductivity", "method": {"name": "Christoffel's equation for sound, starting from the crystal as relaxed in r²SCAN+rVV10", "program": "dft", "in_general": "The elastic constants, from strained cells in the ground state's own method, give the speeds and the Debye temperature. Cahill's model gives the conductivity of a glass, and Slack's formula a rough one for the crystal, with no scattering calculated and the anharmonicity guessed from Poisson's ratio. In our test on 51 measured crystals, with r²SCAN's elastic constants, Slack's was typically off by a factor of 2.6, either way. The ground state's own program gives the stresses. Our own scripts fit the elastic constants to them, and apply the published formulas."}, "values": {"longitudinal_sound_speed_of_a_polycrystal_in_km/s": null, "shear_sound_speed_of_a_polycrystal_in_km/s": null, "Debye_mean_of_the_sound_speeds_in_km/s": null, "highest_sound_speed_in_any_direction_in_km/s": null, "lowest_sound_speed_in_any_direction_in_km/s": null, "acoustic_impedance_of_a_polycrystal_in_MRayl": null, "Debye_temperature_from_the_elastic_constants_in_K": null, "least_lattice_thermal_conductivity_at_300_K_by_Cahill's_model_in_W/(m_K)": null, "lattice_thermal_conductivity_at_300_K_by_Slack's_formula_in_W/(m_K)": null}, "structure": {"cell": {"a": 6.71, "c": 5.283}, "sites": [["Ce", "6h", 0.8169, 0.6338, 0.25], ["Al", "2c", "1/3", "2/3", 0.25]], "relaxed_in": "r²SCAN+rVV10", "starting_structure": "a measured one from the Crystallography Open Database"}, "notes_on_the_results": {"notes": ["Sound, from the elastic constants by the DFT code's r²SCAN+rVV10: not settled. A strain moves atoms by up to 0.12 Å, and the stresses aren't linear in the strain, so they give no reliable elastic constants. An equal strain along every axis, which keeps the symmetry, gives a bulk modulus of 42.3 GPa, where the fitted constants give 38.3 for that strain."]}, "run_times": {"this_calculation": ["r²SCAN+rVV10 relaxation in a fixed cell for the elastic constants, 11 runs (16 atoms, 700 k-points, spin-polarised): from 2.8 min (3 steps) to 27 min (14 steps) on 16 vCPUs (AMD EPYC), summing to 2.7 h.", "r²SCAN+rVV10 single point for the elastic constants (16 atoms, 700 k-points, spin-polarised): 90 s on 16 vCPUs (AMD EPYC).", "Together these used 44 vCPU-hours."]}}